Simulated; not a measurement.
{"formula": "KGaH2", "space_group": "Cmcm", "property": "Seebeck coefficient against doping and temperature", "of": {"carriers": "electrons"}, "method": {"name": "Boltzmann equation at a constant relaxation time, on r²SCAN's bands with spin–orbit coupling", "program": "The DFT code and BoltzTraP2 26.3.1", "known_error": "In our only tests with gaps over 1 eV in r²SCAN, on three oxides and TiCoSb, whose gaps reach 2.2 eV, it fell short of all 14 measured coefficients, typically by a third."}, "notes": ["BoltzTraP2 interpolated the bands from 615 k-points that symmetry leaves distinct, and misses further points near the edges by about 1 meV.", "Each mass is that of one parabolic band with as many electrons and the same conductivity or Seebeck coefficient.", "While one sign of carrier conducts, the coefficient depends on how the relaxation time changes with energy, and not on its length. The second set of values has scattering in proportion to the density of states, which in doped crystals missed measurements by more, nearly always falling short, and sometimes had the wrong sign.", "Doping only moves the Fermi level in the static crystal's bands, which is crude at 10²¹ per cm³. Phonon drag and polarons are left out, and whether the crystal can be so doped or so heated isn't calculated.", "The remaining notes are on the crystal's structure and ground state.", "The gap in r²SCAN is typically 20 to 30% too narrow, by our tests."], "caution": "Some of these results are doubtful; see the notes after them.", "values": {"net_doping_per_cm3": [1e+18, 1e+19, 1e+20, 1e+21], "seebeck_coefficient_microvolt_per_K": {"300 K": [-344, -162, -49, null], "600 K": [-440, -249, -102, null], "900 K": [-506, -312, -148, null]}, "seebeck_coefficient_with_scattering_by_density_of_states_microvolt_per_K": {"300 K": [-292, -118, -15, null], "600 K": [-380, -190, -36, null], "900 K": [-432, -237, -66, null]}, "seebeck_coefficient_by_axis_microvolt_per_K": {"a": {"300 K": [-345, -162, -52, null], "600 K": [-443, -252, -112, null], "900 K": [-519, -326, -171, null]}, "b": {"300 K": [-342, -158, -37, null], "600 K": [-427, -234, -70, null], "900 K": [-478, -282, -108, null]}, "c": {"300 K": [-345, -162, -50, null], "600 K": [-442, -250, -103, null], "900 K": [-508, -314, -150, null]}}, "conductivity_over_relaxation_time_1e18_per_ohm_m_s": {"300 K": [0.18, 1.8, 16, null], "600 K": [0.17, 1.7, 15, null], "900 K": [0.16, 1.5, 14, null]}, "conductivity_over_relaxation_time_by_axis_1e18_per_ohm_m_s": {"a": {"300 K": [0.028, 0.28, 2.4, null], "600 K": [0.026, 0.26, 2.3, null], "900 K": [0.025, 0.24, 2.3, null]}, "b": {"300 K": [0.048, 0.47, 3.5, null], "600 K": [0.043, 0.41, 3.0, null], "900 K": [0.035, 0.34, 2.5, null]}, "c": {"300 K": [0.47, 4.6, 41, null], "600 K": [0.44, 4.4, 39, null], "900 K": [0.41, 4.0, 36, null]}}, "undoped_seebeck_coefficient_microvolt_per_K": {"900 K": -202}, "undoped_seebeck_coefficient_with_scattering_by_density_of_states_microvolt_per_K": {"900 K": -736}, "undoped_seebeck_coefficient_by_axis_microvolt_per_K": {"a": {"900 K": -888}, "b": {"900 K": -860}, "c": {"900 K": -141}}, "undoped_conductivity_over_relaxation_time_1e18_per_ohm_m_s": {"900 K": 0.0025}, "undoped_conductivity_over_relaxation_time_by_axis_1e18_per_ohm_m_s": {"a": {"900 K": 0.00026}, "b": {"900 K": 0.00037}, "c": {"900 K": 0.0069}}, "undoped_carriers_of_each_sign_per_cm3": {"900 K": 1e+16}, "fermi_level_above_the_conduction_band_bottom_eV": {"300 K": [-0.04, 0.04, 0.22, null], "600 K": [-0.13, 0.0, 0.2, null], "900 K": [-0.26, -0.07, 0.17, null]}, "conductivity_mass_in_electron_masses": {"300 K": [0.15, 0.16, 0.18, null], "600 K": [0.16, 0.17, 0.19, null], "900 K": [0.18, 0.18, 0.21, null]}, "seebeck_mass_in_electron_masses": {"300 K": [0.31, 0.32, 0.35, null], "600 K": [0.33, 0.34, 0.39, null], "900 K": [0.37, 0.37, 0.43, null]}, "highest_power_factor_over_relaxation_time_1e10_W_per_m_K2_s": {"300 K": 5.3, "600 K": 17, "900 K": 33}, "doping_at_that_power_factor_per_cm3": {"300 K": 3e+20, "600 K": 3e+20, "900 K": 3e+20}, "seebeck_coefficient_at_that_power_factor_microvolt_per_K": {"300 K": -40, "600 K": -72, "900 K": -99}, "with_a_coefficient_of_at_least_100_microvolt_per_K": {"highest_power_factor_over_relaxation_time_1e10_W_per_m_K2_s": {"300 K": 4.8, "600 K": 15, "900 K": 33}, "doping_at_that_power_factor_per_cm3": {"300 K": 2e+19, "600 K": 1e+20, "900 K": 3e+20}, "seebeck_coefficient_at_that_power_factor_microvolt_per_K": {"300 K": -129, "600 K": -102, "900 K": -100}}, "gap_of_these_bands_eV": 1.46}, "structure": {"cell": {"a": 5.39, "b": 11.803, "c": 4.522}, "sites": [["K", "4c", 0, 0.1478, 0.25], ["Ga", "4c", 0, 0.4511, 0.25], ["H", "8g", 0.2291, 0.3599, 0.25]], "relaxed_in": "r²SCAN", "starting_structure": "a calculated one from the Materials Cloud three-dimensional crystals database, as copied in the data set Massive Atomic Diversity"}, "ground_state": {"method": "r²SCAN", "program": "dft", "energy_above_hull_meV_per_atom": 0, "magnetic_order": "none"}, "notes_on_the_results": {"notes": ["The bands have a gap of 1.46 eV, against a gap of 1.46 eV without spin–orbit coupling.", "Within 0.3 eV of their bottom, the conduction bands have minima at the zone-boundary point k = (0, 1, 0) (one valley). Here k is in the reciprocal axes of the conventional cell. Valleys with a barrier of under 15 meV between them count as one.", "The undoped values hang on the gap, and the coefficient above all on the assumption that electrons and holes have the same relaxation time. At 900 K they hold only for a perfect crystal, since a real one's defects can outnumber so few carriers. At 900 K the coefficient can be tens of μV/K off, since the sums count no state over 18 kT from the Fermi level. At 300 and 600 K the gap is too wide for the sums to give them.", "A null Seebeck coefficient at one doping is where the Fermi level would lie over 0.5 eV beyond the gap, which wasn't calculated.", "The values without an axis are for grains of all orientations side by side. It can conduct under 5% as well along a as it does at best, so the coefficient there is of little use, and a few carriers of the other sign can set it.", "The highest power factor is sought among the dopings of 10¹⁷ to 10²¹ per cm³ that give the coefficient the carriers' own sign, and leave the Fermi level within 0.5 eV of the gap. At 300, 600 and 900 K its coefficient is under 100 μV/K in size, so the carriers' own conduction of heat would leave a poor thermoelectric."]}, "run_times": {"this_property": ["r²SCAN+SOC single point with band energies, 4 runs (8 atoms, 75 k-points): from 7 s (bands at 250 k-points) to 20 s (bands at 242 k-points) on 16 vCPUs, summing to 56 s.", "BoltzTraP2, band interpolation and Boltzmann transport (8 atoms, 4 bands, 615 irreducible k-points): 28 s on 4 vCPUs (AMD EPYC).", "BoltzTraP2, band interpolation and search for valleys (8 atoms, 4 bands, 615 irreducible k-points): 21 s on 4 vCPUs (AMD EPYC).", "Together these used 18 vCPU-minutes."]}}